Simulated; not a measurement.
{"formula": "La4BBrCl4", "space_group": "C2/m", "property": "band gap", "method": {"name": "HSE06, without phonons or spin–orbit coupling", "program": "dft", "known_error": "In our tests HSE06 closed several narrow gaps, of up to 0.3 eV, and an optical one of 0.75 eV. A zero can also be false where the real crystal has a lower symmetry."}, "notes": ["The calculation keeps the crystal's symmetry, so it could miss a gap that needs orbitals or charges to order, or atoms to pair."], "values": {"band_gap_eV": 0.0}, "structure": {"cell": {"a": 18.158, "b": 4.132, "c": 8.462, "beta": 109.19}, "sites": [["La", "4i", 0.156, 0, 0.1028], ["La", "4i", 0.5037, 0, 0.2204], ["B", "2a", 0, 0, 0], ["Br", "2c", 0, 0, 0.5], ["Cl", "4i", 0.3321, 0, 0.1399], ["Cl", "4i", 0.3251, 0, 0.6478]], "relaxed_in": "r²SCAN+rVV10", "starting_structure": "a calculated one from the Open Quantum Materials Database"}, "ground_state": {"method": "r²SCAN+rVV10", "program": "dft", "energy_above_hull_meV_per_atom": 39, "band_gap_eV": 0.0, "magnetic_order": "none"}, "run_times": {"this_property": ["HSE06 single point with band energies (10 atoms, 80 k-points, bands at 12 k-points): 47 s on 32 vCPUs (Intel Xeon)."]}}